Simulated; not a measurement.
{"formula": "Rh2MnSn", "space_group": "Fm-3m", "property": "phonon-limited electrical resistivity", "method": {"name": "Harmonic phonons and their coupling to each spin's electrons by linear response in PBEsol, without spin–orbit coupling, and then the Boltzmann equation with the spins held in the ground state's order, whose result our own script scales to the converged plasma energies", "program": "dft", "known_error": "It leaves out magnons and disorder of the spins, and in our tests it gave 0.24 to 0.79 times the measured resistivities of seven magnets that are ordered at 300 K, and Fe's current a polarisation of 21%, against 77% measured in a film (arXiv:2412.20531)."}, "notes": ["The mesh of phonons stands for a supercell 13 Å wide.", "The current is shared between the spins by Ziman's formula, as if only phonons scattered, and no collision flipped a spin.", "Magnons and disorder of the spins are left out. They add to the resistivity and mix the two spins' currents, the more so the nearer the ordering temperature is, which isn't calculated here.", "A magnet's phonons are interpolated plainly, with no correction from the mesh for the Fermi surface, which can put λ a fifth or more off.", "These numbers are for spins that are held in order, which can itself make directions differ. If the real crystal orders only below 300 K, or not at all, then at 300 K its current isn't polarised, and any disordered moments may scatter more than the phonons do.", "It's in PBEsol since we don't run r²SCAN's linear response on magnets.", "The remaining notes are on the crystal's structure and ground state.", "r²SCAN can give a metal moments that are too large, or that the real one lacks, and can choose the wrong order."], "caution": "Some of these results are doubtful; see the notes after them.", "values": {"resistivity_300K_microohm_cm": 14, "current_weighted_mean_free_path_300K_nm": 13, "currents_spin_polarisation_towards_the_majority_percent": 50, "carriers_by_spin": {"majority": {"plasma_energy_eV": 4.1, "states_at_fermi_level_per_eV_per_atom": 0.31, "electron_phonon_coupling_lambda": 0.35, "transport_electron_phonon_coupling": 0.31}, "minority": {"plasma_energy_eV": 1.9, "states_at_fermi_level_per_eV_per_atom": 0.22, "electron_phonon_coupling_lambda": 0.19, "transport_electron_phonon_coupling": 0.2}}}, "structure": {"cell": {"a": 6.253}, "sites": [["Rh", "8c", 0.25, 0.25, 0.25], ["Mn", "4a", 0, 0, 0], ["Sn", "4b", 0.5, 0.5, 0.5]], "relaxed_in": "r²SCAN", "starting_structure": "a measured one from the Crystallography Open Database"}, "ground_state": {"method": "r²SCAN", "program": "dft", "energy_above_hull_meV_per_atom": 0, "magnetic_order": "ferromagnetic"}, "notes_on_the_results": {"notes": ["The values aren't for the structure given, but for the one to which it relaxes again in PBEsol, where its volume is 2.3% smaller. The moments within its atoms' spheres are 10% below the ground state's, and its net moment is 4.70 μB per formula unit, against the ground state's 5.03.", "Any mean free path isn't scaled to the converged plasma energies, and its convergence wasn't checked. With an eighth of the points on the mesh for the Fermi surface, the resistivity differs by 2%. For any spin that carries much of the current, the full mesh's density of states is within 3% of the converged one. The phonons' own mesh wasn't refined. The phonons were calculated directly at none of the wavevectors that would double the primitive cell, so an instability there could be missed."]}, "run_times": {"this_property": ["PBEsol single point (4 atoms, 5×5×5 k-mesh, spin-polarised): 4 s on 4 vCPUs (AMD EPYC).", "PBEsol relaxation, 2 runs (4 atoms, spin-polarised, 4 steps): 6 s (9×9×9 k-mesh) and 12 s (15×15×15 k-mesh) on 4 vCPUs (AMD EPYC).", "PBEsol DFPT electron–phonon coupling with its ground state and Boltzmann resistivity (4 atoms, 9×9×9 k-mesh, 3×3×3 q-mesh, 22×22×22 fine k- and q-mesh, spin-polarised): 6.6 min on 16 vCPUs (AMD EPYC).", "Together these used 1.8 vCPU-hours."]}}